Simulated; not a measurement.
{"formula": "YCoSi", "space_group": "Pnma", "property": "magnetic ground state among collinear orders", "method": {"name": "r²SCAN", "program": "dft", "known_error": "On metals of V to Ni other than oxides and halides in our tests, it told rightly whether a magnet has a net moment or is an antiferromagnet in 82 of 96, made strong magnets' net moments 14% too large on average, and gave moments to 13 of 22 that have no magnetic order. Its competing phases and elements may have used any of our builds. Put on one zero, their energies agreed within 0.13 meV per atom in nine of ten, but about one magnetic run in fifty ended in another state."}, "notes": ["The moments are spins alone, and a site's is that within a sphere whose radius is about 0.4 of its atom's shortest bond.", "r²SCAN puts the magnetic metals Cr, Fe and Co too low in energy beside many of their compounds, so one that has been made can seem unstable, most of all where that element is among its competing phases.", "Plain r²SCAN's moments in the antiferromagnetic metals that we tested were about right where the measured ones are large, but 1 to 2 μB too high where those are about 2 μB or less. Plain r²SCAN also gives moments, small or large, to many metals that have no magnetic order."], "caution": "Some of these results are doubtful; see the notes after them.", "structure": {"cell": {"a": 6.907, "b": 4.207, "c": 6.933}, "sites": [["Y", "4c", 0.0192, 0.25, 0.193], ["Co", "4c", 0.3473, 0.25, 0.9311], ["Si", "4c", 0.194, 0.25, 0.603]], "relaxed_in": "r²SCAN", "starting_structure": "a calculated one from the Materials Project"}, "values": {"magnetic_order": "antiferromagnetic", "kind_of_order_is_decided_in_this_method": true, "net_moment_μB_per_formula_unit": 0.0, "site_moments_μB": {"Co": [1.09, -1.09]}, "list_of_orders": [{"order": "the ground state's order (spins opposed in none of the Co–Co pairs at 3.13 Å and all at 4.27 Å)", "energy_meV_per_magnetic_atom": -57}, {"order": "spins opposed in half of the Co–Co pairs at 3.13 Å and 2/3 at 4.27 Å", "energy_meV_per_magnetic_atom": -39}, {"order": "spins opposed in half of the Co–Co pairs at 3.13 Å and 1/3 at 4.27 Å", "energy_meV_per_magnetic_atom": -35}, {"order": "spins opposed in all of the Co–Co pairs at 3.13 Å and 2/3 at 4.27 Å (0.8 μB on Co)", "energy_meV_per_magnetic_atom": -6.7}, {"order": "parallel spins (0.5 μB on Co)", "energy_meV_per_magnetic_atom": 0}]}, "ground_state": {"method": "r²SCAN", "program": "dft", "energy_above_hull_meV_per_atom": 51}, "notes_on_the_results": {"notes": ["By their coarse meshes of k-points, the list's energies can be several meV off.", "The crystal lies 51 meV per atom above another structure of this formula, one built by analogy with a form of TbCoSi, in space group P4/nmm.", "Spins are parallel out to 4.21 Å, and opposed in all of the Co–Co pairs at 4.27 Å and in none at 5.33 Å. The spins form (100) layers 1.3 to 2.1 Å apart, two up and two down.", "This is the lowest state found from 21 collinear starts. The list's distances and energies, per Co, are from rougher runs with fewer k-points, on one structure close to the final one. With the two compared states relaxed and with the full k-points, this state lies 40 meV per Co below parallel spins. The list leaves out further states, from +16.2 up."]}}